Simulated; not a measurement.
{"formula": "CuMoTeO6", "space_group": "P2_12_12", "property": "lattice thermal conductivity", "of": {"temperature_K": 600}, "method": {"name": "the phonons' Boltzmann equation with three-phonon, four-phonon and isotope scattering but none by spins, and wave-like tunnelling between branches, on forces from r²SCAN+rVV10", "program": "The DFT code, phono3py 4.13 and FourPhonon 1.3, with our own scripts for the force constants", "known_error": "Our test against measurement left out runs that failed such a check."}, "notes": ["The crystal is taken as perfectly ordered, and any mixing of its elements on one kind of site, as in a solid solution, would usually lower the conductivity, and greatly if their masses differ widely.", "The forces are those of the ferromagnetic state that was calculated, at 0 K. Heat that the spins carry is left out, and so is their scattering of phonons. That scattering would lower the lattice's part, above all where the spins are disordered. In our test at 300 K, MnF₂, MnO and MnTe, and NiO and Fe₂O₃ with a U, came out at 0.7 to 1.4 times their measured conductivities, but Cr₂O₃ at 3.4 times.", "An element's sites are numbered in the order in which the structure lists them.", "Wavevectors q are in the reciprocal axes of the conventional cell.", "The values leave out spin–orbit coupling.", "The remaining notes are on the crystal's structure and ground state.", "r²SCAN binds monovalent Cu in oxides too weakly against divalent Cu and the metal, by about 0.1 eV for each Cu atom in our test against measurement. So it makes Cu₂O unstable against CuO and Cu, though the real one is stable.", "Without a U, the gap in r²SCAN+rVV10 of a compound with moments on an open d shell can be several times too narrow.", "r²SCAN+rVV10 can choose the wrong magnetic order, or give one to a crystal that really has none."], "caution": "Some of these results are doubtful; see the notes after them.", "structure": {"cell": {"a": 4.898, "b": 5.393, "c": 8.705}, "sites": [["Cu", "2a", 0, 0, 0.0295], ["Mo", "2b", 0, 0.5, 0.6969], ["Te", "2b", 0, 0.5, 0.2479], ["O", "4c", 0.1412, 0.2858, 0.5762], ["O", "4c", 0.2147, 0.1632, 0.2017], ["O", "4c", 0.2502, 0.1563, 0.8874]], "relaxed_in": "r²SCAN+rVV10", "starting_structure": "a calculated one from the Open Quantum Materials Database"}, "values": {"conductivity_W_per_m_K": null}, "ground_state": {"method": "r²SCAN+rVV10", "program": "dft", "energy_above_hull_meV_per_atom": 25, "magnetic_order": "ferromagnetic", "kind_of_order_is_decided_in_this_method": false}, "notes_on_the_results": {"notes": ["The conductivity isn't settled, since much of the heat would pass by tunnelling between modes, which this method overestimates in a crystal of weakly bound layers, chains or molecules.", "The solution itself came to 1.50 W/(m K), as a mean over directions. That and the figures below may be far off, and count as no values. The force constants were fitted to the forces in 78 randomly displaced supercells, with Born charges found by perturbation theory with PBEsol+U, on the crystal as relaxed in that, with a U of 7 eV on Cu and 4.38 eV on Mo.", "By direction, the solution came to 1.77 W/(m K) along a, 1.89 along b and 0.83 along c. The lowest isn't settled, since much of it is tunnelling between modes, which this method overestimates across weakly bound layers or chains.", "The heat capacity is 2.98 MJ/(m³ K). In displacements as large as classical thermal motion's, the cubic forces are 21% of the harmonic ones. The strongest bonds set that figure, which says little of a loosely held atom. Over all the modes, most of which carry little heat, the phonons' widths are on average 7.4% of their frequencies. Four-phonon collisions make 25% of the scattering of those that carry the heat.", "Half of the heat is carried by phonons below 54 cm⁻¹, and nine tenths below 297, in a spectrum that reaches 974 and whose widest gap runs from 773 to 897. Half is carried by free paths of over 4.1 nm, in modes that hold 1.1% of the heat capacity. Half is carried by phonons that are faster than 2.1 km/s, and half by those that live longer than 1.8 ps. These medians follow whichever modes still carry the heat, so more scattering can raise them.", "By frequency, in steps of 50 cm⁻¹ from zero, the shares of the heat are 47, 27, 7, 4, 3, 2, 2, 2 and 2%, with 5% above 450. By branch, counted from the lowest at each wavevector, the first 6 carry 22, 25, 16, 4, 5 and 4%, and the other 48 together 25%.", "These are the 8 modes with the largest shares of the heat on this mesh of 405 wavevectors, each with its number of equivalent wavevectors, its frequency, speed and lifetime, and their joint share: branch 3 at q = (0, 1/9, 0), ×2, 33 cm⁻¹, 4.4 km/s, 9.6 ps, 3.3%; branch 2 at q = (1/9, 1/9, 0), ×4, 27 cm⁻¹, 2.5 km/s, 15 ps, 3.1%; branch 3 at q = (0, 1/9, 1/5), ×4, 39 cm⁻¹, 3.5 km/s, 6.4 ps, 2.6%; branch 2 at q = (1/9, 1/9, 1/5), ×8, 34 cm⁻¹, 2.5 km/s, 6.5 ps, 2.3%; branch 2 at q = (0, 1/9, 1/5), ×4, 29 cm⁻¹, 2.7 km/s, 9.3 ps, 2.2%; branch 2 at q = (1/9, 0, 0), ×2, 24 cm⁻¹, 3.0 km/s, 11 ps, 2.0%; branch 3 at q = (0, 0, 1/5), ×2, 31 cm⁻¹, 3.7 km/s, 7.0 ps, 2.0%; branch 1 at q = (1/9, 1/9, 1/5), ×8, 29 cm⁻¹, 2.0 km/s, 7.5 ps, 1.9%. The modes nearest Γ also stand for the longer waves that the mesh misses, so their shares, and those of the lowest frequencies, depend on the mesh. The four-phonon rates are sampled at random, so the lifetime and share of a mode that is scattered mostly that way can be far off.", "It would be 25% higher without four-phonon scattering, the same with one isotope of each element, and the same by relaxation times, which treat every collision as resisting the flow. Tunnelling between modes gives 43% of it, or 0.64 W/(m K), which is left out of the shares of the heat above. Our own correction for the longest sound waves, which phono3py's mesh samples poorly, gives 8% of the conductivity. In grains of 100 nm, whose walls scatter every phonon, it is 1.40 W/(m K), or 93% as much. That includes 0.64 W/(m K) of tunnelling, which was calculated again with the walls' scattering added to the modes' widths. Of the heat in those grains, tunnelling aside, half is carried below 60 cm⁻¹ and nine tenths below 332, and the lowest three branches carry 58%. Tunnelling isn't calculated again for the mean values without four-phonon scattering and with one isotope of each element, but is held at 0.64 W/(m K).", "By the fitted force constants, the lowest optical mode at Γ is 49 cm⁻¹, with 46% of its kinetic energy on O (33% on O3), 33% on Te and 12% on Mo; and the lowest mode of the waves that double the cell, at q = (0, 0, 1/2), is 29 cm⁻¹, moving the atoms mostly along b, with 39% of its kinetic energy on Te, 21% on O, 21% on Mo and 19% on Cu. Under 40 cm⁻¹ the fit can be off by tens of cm⁻¹, and can hide a weak instability. A mode can be low because its atoms are heavy, so these shares needn't show which atom is held most loosely.", "At 600 K its phonons are strongly damped. Heat then also shifts their frequencies, which is left out, and can change the value by a third or more.", "A separate calculation of its harmonic spectrum, by frozen waves, found no imaginary mode at its own wavevectors.", "The remaining notes are on the crystal's structure and ground state.", "The magnetic order is undecided, since the lowest states are too close to rank with confidence."]}, "run_times": {"this_property": ["Drawing of randomly displaced supercells: 2 s on 4 vCPUs (AMD EPYC).", "r²SCAN+rVV10 single point, 82 runs (spin-polarised): from 16 s (54 atoms, 8 k-points) to 67 s (90 atoms, 2×2×2 k-mesh) on 16 vCPUs, summing to 51 min.", "PBEsol+U single point, 4 runs (18 atoms, spin-polarised): from 11 s (24 k-points, light settings) to 17 s (48 k-points) on 4 vCPUs (AMD EPYC), summing to 60 s.", "PBEsol+U search for the lowest filling of the orbitals, 2 runs (18 atoms, 18 k-points, spin-polarised, light settings): 15 to 44 s each on 4 vCPUs (AMD EPYC).", "PBEsol+U relaxation, 2 runs (18 atoms, spin-polarised): 21 s (180 k-points, 2 steps) and 31 s (48 k-points, 9 steps) on 16 vCPUs.", "PBEsol+U single point with band energies, 3 runs (18 atoms, 180 k-points, spin-polarised): from 17 s (bands at 10 k-points) to 28 s (bands at 72 k-points) on 16 vCPUs (AMD EPYC), summing to 67 s.", "PBEsol+U DFPT permittivity and Born charges with their ground state (18 atoms, 72 k-points, further k-points of its own for the field's response, spin-polarised): 68 s on 16 vCPUs (AMD EPYC).", "phono3py and FourPhonon, phonon Boltzmann transport with three-phonon scattering and randomly sampled four-phonon processes, after a fit of force constants to given forces (18 atoms, 405 three-phonon q-points): 4.3 min on 16 vCPUs (AMD EPYC).", "Together these used 16 vCPU-hours."]}}